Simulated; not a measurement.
{"formula": "Na2Y3(TeO3)4Cl3", "space_group": "C2/c", "property": "relaxed structure and formation energy", "method": {"name": "r²SCAN", "program": "dft", "known_error": "On oxides and halides in our tests, it missed measured formation enthalpies by 0.07 eV per atom and volumes by 1% on average. Its competing phases and elements may have used any of our builds. Put on one zero, their energies agreed within 0.13 meV per atom in nine of ten, but about one magnetic run in fifty ended in another state."}, "notes": ["A learned potential took the relaxation's first steps, and DFT finished it. No distortion of lower symmetry was looked for, except any that an order of spins or orbitals brings, so the crystal may be unstable against one.", "The values with spin–orbit coupling rest on a further run, with no atom moved. All the others leave it out.", "The hull is built from a list of measured and predicted phases of these elements, in the same method. Most of those were relaxed by a learned potential and then loosely by DFT, which in a few left the potential's cell as it was.", "In our tests the cohesive energies of 22 transition metals missed by 0.4 eV per atom on average, and a compound carries its elements' errors in proportion.", "A label such as Y1 counts that element's sites, in the structure's order.", "Our list of phases has no other structure of this formula, so none was compared.", "The gap in r²SCAN is typically 20 to 30% too narrow, by our tests."], "values": {"formation_energy_eV_per_atom": -2.233, "energy_above_hull_meV_per_atom": 0, "cohesive_energy_eV_per_atom": 4.8, "band_gap_eV": 3.95, "gap_is_direct": true, "least_direct_gap_eV": 3.95, "density_g_per_cm3": 4.71, "volume_Å3_per_atom": 16.48, "magnetic_order": "none", "formation_energy_with_spin_orbit_eV_per_atom": -2.224, "band_gap_with_spin_orbit_eV": 3.91, "least_direct_gap_with_spin_orbit_eV": 3.91, "dimensions_of_bonding": 3, "is_polar": false, "nearest_neighbours_Å": {"Te–O": 1.87, "Na–O": 2.26, "Y–O": 2.3, "Na–Cl": 2.92}, "neighbours": {"Na": "4 O (2 at 2.26 to 2.29, 1 at 2.62 and 1 at 3.19 Å, the nearest two 104° apart) and 4 Cl (2 at 2.92 to 2.94 and 2 at 3.32 to 3.34 Å)", "Y1 and Y2": "8 O at 2.30 to 2.48 Å", "Te1": "3 O (1 at 1.87, 1 at 1.88 and 1 at 1.90 Å) and 1 Cl at 3.13 Å [TeO₃ trigonal pyramid]", "Te2": "3 O (2 at 1.89 and 1 at 1.90 Å) [TeO₃ trigonal pyramid]", "Cl1": "2 Na at 2.94 Å (180° apart)", "Cl2": "3 Na (1 at 2.92, 1 at 3.32 and 1 at 3.34 Å) and 3 Te (1 at 3.13, 1 at 3.19 and 1 at 3.26 Å)", "O1 and O3": "1 Te at 1.88 to 1.89 Å and 2 Y at 2.30 to 2.41 Å", "O2": "1 Te at 1.87 Å, 2 Y at 2.30 and 2.40 Å and 1 Na at 3.19 Å", "O4": "1 Te at 1.89 Å, 2 Y at 2.34 and 2.41 Å and 1 Na at 2.62 Å", "O5 and O6": "1 Te at 1.90 Å, 1 Na at 2.26 to 2.29 Å and 2 Y at 2.45 to 2.48 Å"}, "shortest_distances_of_other_pairs_Å": {"Na–Te": 3.53, "Na–Y": 3.82, "Y–Y": 3.9}, "lowest_mixture_of_other_formulas": [{"formula": "Y11Te16O48Cl", "space_group": "P-1", "share_of_atoms": 0.633, "formation_energy_eV_per_atom": -2.191, "structure_is_by_analogy": true}, {"formula": "Y(TeO3)Cl", "space_group": "Pnma", "share_of_atoms": 0.2, "formation_energy_eV_per_atom": -2.342, "structure_is_by_analogy": true}, {"formula": "NaCl", "space_group": "Fm-3m", "share_of_atoms": 0.167, "formation_energy_eV_per_atom": -2.098, "structure_is_from": "the Materials Project"}], "energy_above_that_mixture_meV_per_atom": -28}, "structure": {"cell": {"a": 23.866, "b": 5.535, "c": 16.63, "beta": 133.95}, "sites": [["Na", "8f", 0.1648, 0.2126, 0.0682], ["Y", "4e", 0, 0.7508, 0.25], ["Y", "8f", 0.001, 0.2505, 0.0852], ["Te", "8f", 0.133, 0.2022, 0.6972], ["Te", "8f", 0.1355, 0.3027, 0.404], ["Cl", "4c", 0.25, 0.25, 0], ["Cl", "8f", 0.2484, 0.2449, 0.6672], ["O", "8f", 0.067, 0.0778, 0.7117], ["O", "8f", 0.0689, 0.4448, 0.5909], ["O", "8f", 0.0708, 0.4263, 0.2574], ["O", "8f", 0.074, 0.0517, 0.3864], ["O", "8f", 0.0847, 0.0174, 0.0769], ["O", "8f", 0.0864, 0.4815, 0.9274]], "relaxed_in": "r²SCAN", "before_relaxation": {"source": "a calculated one from the Materials Project", "space_group": "C2/c", "cell": {"a": 24.145, "b": 5.596, "c": 16.825, "beta": 133.9}, "sites": [["Na", "8f", 0.1656, 0.226, 0.0741], ["Y", "4e", 0, 0.7494, 0.25], ["Y", "8f", 0.001, 0.2494, 0.0859], ["Te", "8f", 0.1326, 0.2047, 0.6967], ["Te", "8f", 0.1354, 0.3007, 0.4036], ["Cl", "4c", 0.25, 0.25, 0], ["Cl", "8f", 0.2498, 0.2468, 0.6687], ["O", "8f", 0.0665, 0.0803, 0.711], ["O", "8f", 0.0692, 0.4477, 0.5904], ["O", "8f", 0.0713, 0.4254, 0.257], ["O", "8f", 0.0731, 0.0514, 0.3848], ["O", "8f", 0.0844, 0.0156, 0.0767], ["O", "8f", 0.0862, 0.4831, 0.9266]]}}, "notes_on_the_results": {"notes": ["Through its 4 Cl and 4 O, Na shares edges with 2 Na, 4 Y and 2 Te, and corners with 3 Na and 3 Te. Through its 8 O, Y1 shares edges with 2 Na, 4 Y and 2 Te, and corners with 4 Te. Through its 8 O, Y2 shares edges with 3 Na, 4 Y and 3 Te, and corners with 2 Te. Through its 1 Cl and 3 O, Te1 shares edges with 2 Na and 2 Y, and corners with 1 Na and 2 Y. Through its 3 O, Te2 shares edges with 2 Y, and corners with 2 Na and 2 Y.", "The formation energy is relative to bcc Na, hcp Y (ferromagnetic in r²SCAN, unlike the real metal; the moments lower that metal by about 40 meV per Y atom), trigonal Te, Cl₂ molecules and O₂ molecules.", "The relaxed crystal is itself among the listed phases, one from the Materials Project, and the Materials Project or the COD lists a sample in its space group.", "No moments survive from a start with parallel spins.", "The band gap is direct, at the zone-boundary point k = (0.5, 0.5, −0.5). Here k is in the reciprocal axes of the conventional cell."]}, "run_times": {"relaxation_and_ground_state": ["The learned potential PET-MAD, first guess at the structure, which DFT may not use (48 atoms): 16 s on 4 vCPUs (AMD EPYC).", "r²SCAN single point, 3 runs (48 atoms): from 10 s (16 k-points) to 20 s (60 k-points) on 16 vCPUs (AMD EPYC), summing to 48 s.", "r²SCAN relaxation (48 atoms, 12 k-points, 6 steps): 22 s on 16 vCPUs (AMD EPYC).", "r²SCAN single point with band energies, 2 runs (48 atoms, 12 k-points): 26 s (bands at 32 k-points) and 48 s (bands at 60 k-points) on 16 vCPUs (AMD EPYC).", "r²SCAN+SOC single point with band energies (48 atoms, 16 k-points, bands at 10 k-points): 49 s on 16 vCPUs (AMD EPYC).", "Together these used 53 vCPU-minutes."]}}